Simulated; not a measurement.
{"series": "A free film of tetragonal (P4₂/nmc) ZrO2 with (101) faces, 5 layers of cations thick, at its crystal's own lattice, with n × (O added as a peroxide) on each face of the cell", "what_changes": "the number n", "about": "These values are gathered from the members' own records, and the series may have further members that aren't given here. A pair of members is compared in the methods that have both. The methods disagree on it if two put it in opposite orders, each by more than any stated margin, and it's otherwise too close to tell if one is within that margin. Signs are counted likewise. A percentage is null where the mean size is within the margin. Agreement between methods doesn't show that they're right.", "quantities": [{"quantity": "the mean surface energy of its two faces, against free O2 at 0 K, in J/m²", "methods_and_checks": ["Single points, in VASP unless another code is named, on r²SCAN+rVV10 structures that the learned potential PET-MAD searched, at 0 K with static nuclei. One-shot HSE06 is HSE06's energy and levels on r²SCAN+rVV10's orbitals, without self-consistency. It hasn't been checked against measurements. A search with twice the effort, from another seed, found a lower form, by over 0.02 J/m², in 3 of 34 films with an ending or moved ions that keep their phase. The largest gain was 0.09 J/m², or 8% of their mean surface energy. The records give the forms so found, but a film with no such start may have missed as much."], "members": [{"member": "n = 1", "r²SCAN+rVV10": 1.438, "r²SCAN": 1.245, "PBEsol": 1.139, "LDA": 1.254, "one-shot HSE06": 1.182}, {"member": "n = 4", "note": "A film that we count as having left this phase is 0.03 J/m² lower in r²SCAN+rVV10. A triplet of the film was tried, and didn't converge.", "r²SCAN+rVV10": 2.119, "r²SCAN": 2.021, "PBEsol": 1.722, "LDA": 1.536, "one-shot HSE06": 2.101}], "agreement": {"margin": 0.02, "all methods": {"on_each_member's_sign": {"agree": 2, "disagree": 0}, "on_each_pair's_order": {"agree": 1, "disagree": 0}}, "r²SCAN against r²SCAN+rVV10": {"on_each_member's_sign": {"agree": 2, "disagree": 0}, "on_each_pair's_order": {"agree": 1, "disagree": 0}, "mean_difference": -0.146, "mean_absolute_difference_as_percent_of_the_mean_size": 8.2, "mean_absolute_difference_in_changes_between_members_as_percent_of_their_mean_size": 14.0}, "PBEsol against r²SCAN+rVV10": {"on_each_member's_sign": {"agree": 2, "disagree": 0}, "on_each_pair's_order": {"agree": 1, "disagree": 0}, "mean_difference": -0.348, "mean_absolute_difference_as_percent_of_the_mean_size": 19.6, "mean_absolute_difference_in_changes_between_members_as_percent_of_their_mean_size": 14.4}, "LDA against r²SCAN+rVV10": {"on_each_member's_sign": {"agree": 2, "disagree": 0}, "on_each_pair's_order": {"agree": 1, "disagree": 0}, "mean_difference": -0.384, "mean_absolute_difference_as_percent_of_the_mean_size": 21.6, "mean_absolute_difference_in_changes_between_members_as_percent_of_their_mean_size": 58.6}, "one-shot HSE06 against r²SCAN+rVV10": {"on_each_member's_sign": {"agree": 2, "disagree": 0}, "on_each_pair's_order": {"agree": 1, "disagree": 0}, "mean_difference": -0.137, "mean_absolute_difference_as_percent_of_the_mean_size": 7.7, "mean_absolute_difference_in_changes_between_members_as_percent_of_their_mean_size": 34.9}}}, {"quantity": "the film's energy over the compound's usual crystal, against free O2 at 0 K, in meV per cation", "methods_and_checks": ["Single points, in VASP unless another code is named, on r²SCAN+rVV10 structures that the learned potential PET-MAD searched, at 0 K with static nuclei. One-shot HSE06 is HSE06's energy and levels on r²SCAN+rVV10's orbitals, without self-consistency. It hasn't been checked against measurements. A search with twice the effort, from another seed, found a lower form, by over 0.02 J/m², in 3 of 34 films with an ending or moved ions that keep their phase. The largest gain was 0.09 J/m², or 8% of their mean surface energy. The records give the forms so found, but a film with no such start may have missed as much."], "members": [{"member": "n = 1", "r²SCAN+rVV10": 469.1, "r²SCAN": 433.1, "PBEsol": 401.8, "LDA": 410.5, "one-shot HSE06": 432.1}, {"member": "n = 4", "note": "A film that we count as having left this phase is 0.03 J/m² lower in r²SCAN+rVV10. A triplet of the film was tried, and didn't converge.", "r²SCAN+rVV10": 662.2, "r²SCAN": 653.5, "PBEsol": 567.5, "LDA": 490.7, "one-shot HSE06": 692.8}], "agreement": {"margin": 3.0, "all methods": {"on_each_member's_sign": {"agree": 2, "disagree": 0}, "on_each_pair's_order": {"agree": 1, "disagree": 0}}, "r²SCAN against r²SCAN+rVV10": {"on_each_member's_sign": {"agree": 2, "disagree": 0}, "on_each_pair's_order": {"agree": 1, "disagree": 0}, "mean_difference": -22.4, "mean_absolute_difference_as_percent_of_the_mean_size": 4.0, "mean_absolute_difference_in_changes_between_members_as_percent_of_their_mean_size": 14.1}, "PBEsol against r²SCAN+rVV10": {"on_each_member's_sign": {"agree": 2, "disagree": 0}, "on_each_pair's_order": {"agree": 1, "disagree": 0}, "mean_difference": -81.0, "mean_absolute_difference_as_percent_of_the_mean_size": 14.3, "mean_absolute_difference_in_changes_between_members_as_percent_of_their_mean_size": 14.2}, "LDA against r²SCAN+rVV10": {"on_each_member's_sign": {"agree": 2, "disagree": 0}, "on_each_pair's_order": {"agree": 1, "disagree": 0}, "mean_difference": -115.0, "mean_absolute_difference_as_percent_of_the_mean_size": 20.3, "mean_absolute_difference_in_changes_between_members_as_percent_of_their_mean_size": 58.5}, "one-shot HSE06 against r²SCAN+rVV10": {"on_each_member's_sign": {"agree": 2, "disagree": 0}, "on_each_pair's_order": {"agree": 1, "disagree": 0}, "mean_difference": -3.2, "mean_absolute_difference_as_percent_of_the_mean_size": 6.0, "mean_absolute_difference_in_changes_between_members_as_percent_of_their_mean_size": 35.0}}}, {"quantity": "the film's gap, in eV", "methods_and_checks": ["Single points, in VASP unless another code is named, on r²SCAN+rVV10 structures that the learned potential PET-MAD searched, at 0 K with static nuclei. One-shot HSE06 is HSE06's energy and levels on r²SCAN+rVV10's orbitals, without self-consistency. The crystals' ionisation energies in HSE06, one-shot or self-consistent, against 9 from photoemission on oxides and GaN: 7% off on average (our mark is 10%), and 3 are too large in size; the changes between them are 71% off (mark 50%), and 24 of 27 go the right way. This missed our marks. A search with twice the effort, from another seed, found a lower form, by over 0.02 J/m², in 3 of 34 films with an ending or moved ions that keep their phase. The largest gain was 0.09 J/m², or 8% of their mean surface energy. The records give the forms so found, but a film with no such start may have missed as much. One-shot gaps are wider than self-consistent ones by 10% in TiO2, 32% in CeO2, and within 5% of them in our other compounds that had both."], "members": [{"member": "n = 1", "r²SCAN+rVV10": 3.26, "one-shot HSE06": 4.63}, {"member": "n = 4", "note": "A film that we count as having left this phase is 0.03 J/m² lower in r²SCAN+rVV10. A triplet of the film was tried, and didn't converge.", "r²SCAN+rVV10": 3.24, "one-shot HSE06": 4.68}], "agreement": {"margin": 0.05, "one-shot HSE06 against r²SCAN+rVV10": {"on_each_member's_sign": {"agree": 2, "disagree": 0}, "on_each_pair's_order": {"agree": 0, "disagree": 0, "too_close_to_tell": 1}, "mean_difference": 1.4, "mean_absolute_difference_as_percent_of_the_mean_size": 43.2, "mean_absolute_difference_in_changes_between_members_as_percent_of_their_mean_size": null}}}, {"quantity": "the crystal's ionisation energy through the film's faces, as their mean, in eV", "methods_and_checks": ["Single points, in VASP unless another code is named, on r²SCAN+rVV10 structures that the learned potential PET-MAD searched, at 0 K with static nuclei. One-shot HSE06 is HSE06's energy and levels on r²SCAN+rVV10's orbitals, without self-consistency. The crystals' ionisation energies in HSE06, one-shot or self-consistent, against 9 from photoemission on oxides and GaN: 7% off on average (our mark is 10%), and 3 are too large in size; the changes between them are 71% off (mark 50%), and 24 of 27 go the right way. This missed our marks. A search with twice the effort, from another seed, found a lower form, by over 0.02 J/m², in 3 of 34 films with an ending or moved ions that keep their phase. The largest gain was 0.09 J/m², or 8% of their mean surface energy. The records give the forms so found, but a film with no such start may have missed as much. One-shot gaps are wider than self-consistent ones by 10% in TiO2, 32% in CeO2, and within 5% of them in our other compounds that had both."], "members": [{"member": "n = 1", "r²SCAN+rVV10": 8.19, "one-shot HSE06": 8.91}, {"member": "n = 4", "note": "A film that we count as having left this phase is 0.03 J/m² lower in r²SCAN+rVV10. A triplet of the film was tried, and didn't converge.", "r²SCAN+rVV10": 7.96, "one-shot HSE06": 8.68}], "agreement": {"margin": 0.05, "one-shot HSE06 against r²SCAN+rVV10": {"on_each_member's_sign": {"agree": 2, "disagree": 0}, "on_each_pair's_order": {"agree": 1, "disagree": 0}, "mean_difference": 0.72, "mean_absolute_difference_as_percent_of_the_mean_size": 8.9, "mean_absolute_difference_in_changes_between_members_as_percent_of_their_mean_size": 0.0}}}, {"quantity": "the energy of the change from the bare film, against free O2 at 0 K, in eV for each (O added as a peroxide)", "methods_and_checks": ["Single points, in VASP unless another code is named, on r²SCAN+rVV10 structures that the learned potential PET-MAD searched, at 0 K with static nuclei. One-shot HSE06 is HSE06's energy and levels on r²SCAN+rVV10's orbitals, without self-consistency. It hasn't been checked against measurements. A search with twice the effort, from another seed, found a lower form, by over 0.02 J/m², in 3 of 34 films with an ending or moved ions that keep their phase. The largest gain was 0.09 J/m², or 8% of their mean surface energy. The records give the forms so found, but a film with no such start may have missed as much."], "members": [{"member": "n = 1", "r²SCAN+rVV10": -0.064, "r²SCAN": 0.017, "PBEsol": -0.149, "LDA": -0.446, "one-shot HSE06": 0.063}, {"member": "n = 4", "note": "A film that we count as having left this phase is 0.03 J/m² lower in r²SCAN+rVV10. A triplet of the film was tried, and didn't converge.", "r²SCAN+rVV10": 0.467, "r²SCAN": 0.555, "PBEsol": 0.377, "LDA": 0.089, "one-shot HSE06": 0.667}], "agreement": {"margin": 0.03, "all methods": {"on_each_member's_sign": {"agree": 1, "disagree": 1}, "on_each_pair's_order": {"agree": 1, "disagree": 0}}, "r²SCAN against r²SCAN+rVV10": {"on_each_member's_sign": {"agree": 1, "disagree": 0, "too_close_to_tell": 1}, "on_each_pair's_order": {"agree": 1, "disagree": 0}, "mean_difference": 0.0845, "mean_absolute_difference_as_percent_of_the_mean_size": 31.8, "mean_absolute_difference_in_changes_between_members_as_percent_of_their_mean_size": 1.3}, "PBEsol against r²SCAN+rVV10": {"on_each_member's_sign": {"agree": 2, "disagree": 0}, "on_each_pair's_order": {"agree": 1, "disagree": 0}, "mean_difference": -0.0875, "mean_absolute_difference_as_percent_of_the_mean_size": 33.0, "mean_absolute_difference_in_changes_between_members_as_percent_of_their_mean_size": 0.9}, "LDA against r²SCAN+rVV10": {"on_each_member's_sign": {"agree": 2, "disagree": 0}, "on_each_pair's_order": {"agree": 1, "disagree": 0}, "mean_difference": -0.38, "mean_absolute_difference_as_percent_of_the_mean_size": 143.1, "mean_absolute_difference_in_changes_between_members_as_percent_of_their_mean_size": 0.8}, "one-shot HSE06 against r²SCAN+rVV10": {"on_each_member's_sign": {"agree": 1, "disagree": 1}, "on_each_pair's_order": {"agree": 1, "disagree": 0}, "mean_difference": 0.164, "mean_absolute_difference_as_percent_of_the_mean_size": 61.6, "mean_absolute_difference_in_changes_between_members_as_percent_of_their_mean_size": 13.7}}}, {"quantity": "the mean surface stress, in N/m", "methods_and_checks": ["Single points, in VASP unless another code is named, on r²SCAN+rVV10 structures that the learned potential PET-MAD searched, at 0 K with static nuclei. One-shot HSE06 is HSE06's energy and levels on r²SCAN+rVV10's orbitals, without self-consistency. It hasn't been checked against measurements. A search with twice the effort, from another seed, found a lower form, by over 0.02 J/m², in 3 of 34 films with an ending or moved ions that keep their phase. The largest gain was 0.09 J/m², or 8% of their mean surface energy. The records give the forms so found, but a film with no such start may have missed as much."], "members": [{"member": "n = 1", "r²SCAN+rVV10": 3.07}, {"member": "n = 4", "note": "A film that we count as having left this phase is 0.03 J/m² lower in r²SCAN+rVV10. A triplet of the film was tried, and didn't converge.", "r²SCAN+rVV10": -1.33}]}]}